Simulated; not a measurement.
{"formula": "Y3Sb2As", "space_group": "I4/mmm", "property": "relaxed structure and formation energy", "method": {"name": "r²SCAN+rVV10", "program": "dft"}, "notes": ["A learned potential took the relaxation's first steps, and DFT finished it. No distortion of lower symmetry was looked for, except any that an order of spins or orbitals brings, so the crystal may be unstable against one.", "The values with spin–orbit coupling rest on a further run, with no atom moved. All the others leave it out.", "The hull is built from a list of measured and predicted phases of these elements, in the same method. Most of those were relaxed by a learned potential and then loosely by DFT, which in a few left the potential's cell as it was.", "In our tests the cohesive energies of 22 transition metals missed by 0.4 eV per atom on average, and a compound carries its elements' errors in proportion.", "The states at the Fermi level are averaged over about 0.1 eV.", "A label such as Y1 counts that element's sites, in the structure's order.", "The formation energy is relative to hcp Y (ferromagnetic in r²SCAN+rVV10, unlike the real metal; the moments lower that metal by about 40 meV per Y atom), rhombohedral Sb and grey As.", "Our list of phases has no other structure of this formula, so none was compared."], "structure": {"cell": {"a": 4.291, "c": 18.162}, "sites": [["Y", "2a", 0, 0, 0], ["Y", "4e", 0, 0, 0.3405], ["Sb", "4e", 0, 0, 0.168], ["As", "2b", 0, 0, 0.5]], "relaxed_in": "r²SCAN+rVV10", "before_relaxation": {"source": "a calculated one from the Alexandria database", "space_group": "I4/mmm", "cell": {"a": 4.308, "c": 18.241}, "sites": [["Y", "2a", 0, 0, 0], ["Y", "4e", 0, 0, 0.341], ["Sb", "4e", 0, 0, 0.1684], ["As", "2b", 0, 0, 0.5]]}}, "values": {"formation_energy_eV_per_atom": -1.512, "energy_above_hull_meV_per_atom": 34, "cohesive_energy_eV_per_atom": 5.13, "band_gap_eV": 0.0, "states_at_fermi_level_per_eV_per_atom": 0.11, "unenhanced_sommerfeld_coefficient_mJ_per_K2_per_mol_of_atoms": 0.25, "density_g_per_cm3": 5.81, "volume_Å3_per_atom": 27.87, "magnetic_order": "none", "formation_energy_with_spin_orbit_eV_per_atom": -1.514, "band_gap_with_spin_orbit_eV": 0.0, "states_at_fermi_level_with_spin_orbit_per_eV_per_atom": 0.11, "dimensions_of_bonding": 3, "is_polar": false, "nearest_neighbours_Å": {"Y–As": 2.9, "Y–Sb": 3.04}, "neighbours": {"Y1": "4 As at 3.03 Å and 2 Sb at 3.05 Å", "Y2": "1 As at 2.90 Å and 5 Sb (4 at 3.04 and 1 at 3.13 Å)", "Sb": "6 Y (4 at 3.04, 1 at 3.05 and 1 at 3.13 Å) [octahedron]", "As": "6 Y (2 at 2.90 and 4 at 3.03 Å) [AsY₆ octahedron]"}, "lowest_mixture_of_other_formulas": [{"formula": "YSb", "space_group": "Fm-3m", "share_of_atoms": 0.667, "formation_energy_eV_per_atom": -1.405, "structure_is_from": "the Materials Project"}, {"formula": "YAs", "space_group": "Fm-3m", "share_of_atoms": 0.333, "formation_energy_eV_per_atom": -1.831, "structure_is_from": "the Materials Project"}], "energy_above_that_mixture_meV_per_atom": 34}, "notes_on_the_results": {"notes": ["Through its 4 As, Y1 shares edges with 4 Y, and corners with 12 Y (Y–As–Y 90 to 180°). Through its 1 As, Y2 shares corners with 5 Y (Y–As–Y 90 to 180°). That count leaves out Sb.", "No lower state came from starting with parallel spins.", "Its electrons could fill whole bands, but these overlap the next by at least 0.79 eV."], "on_the_method": {"known_error": "On compounds with a large volume per atom in our tests, it missed measured formation enthalpies by 0.06 eV per atom and volumes by 1.7% on average. Its competing phases and elements may have used any of our builds. Put on one zero, their energies agreed within 0.13 meV per atom in nine of ten, but about one magnetic run in fifty ended in another state."}}, "run_times": {"relaxation_and_ground_state": ["The learned potential PET-MAD, first guess at the structure, which DFT may not use (6 atoms): 12 s on 4 vCPUs (AMD EPYC).", "r²SCAN+rVV10 single point, 5 runs (6 atoms): from 5 s (243 k-points, light settings) to 9 s (243 k-points, spin-polarised, light settings) on 4 vCPUs (AMD EPYC), summing to 36 s.", "r²SCAN+rVV10 relaxation (6 atoms, 243 k-points, 5 steps): 13 s on 4 vCPUs (AMD EPYC).", "r²SCAN+rVV10 single point with band energies (6 atoms, 243 k-points, bands at 127 k-points): 12 s on 4 vCPUs (AMD EPYC).", "r²SCAN+rVV10 single point with density of states (6 atoms, 147 k-points, 1,176-point k-mesh for the density of states): 11 s on 4 vCPUs (AMD EPYC).", "r²SCAN+rVV10+SOC single point with density of states (6 atoms, 147 k-points, 1,176-point k-mesh for the density of states): 16 s on 16 vCPUs (AMD EPYC).", "Together these used 9.9 vCPU-minutes."]}}